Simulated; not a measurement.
{"formula": "Sr4ZnGa", "space_group": "P4/mmm", "property": "optical response and colour of a metal", "method": {"name": "r²SCAN+rVV10", "program": "dft", "known_error": "In our tests on 21 metals, its reflectance near 633 nm missed the measured one by 4 percentage points in the median, but by 19 to 28 in copper, TiN and AuAl₂, and in an earlier test by 38 in VN."}, "notes": ["The spectrum is that of independent particles, without local fields or spin–orbit coupling. The free electrons' damping isn't calculated, but taken as 0.1 eV. The transitions between bands are smeared by 0.1 eV, and their lifetimes, which would smooth peaks and dips, are left out.", "A reflectance is a flat surface's at normal incidence, and the colour is that of its mirror reflection in daylight. They and ε are means over polarisations. The film is free-standing and has that mean ε, and the sunlight is AM1.5G. The sphere is far smaller than the wavelength, and a value for a range is a mean over photon energy.", "These are the figures of the magnetic order that is given, and can change much with that order. The plasma energy and colour can be far off if the moments are false. Local fields would change ε most for light polarised perpendicular to its layers.", "The lowest plasmon is taken as the first energy at which ε₁ rises through zero with an ε₂ under 2, or under 5 if that zero is sharp. The strongest peak of energy loss can lie far higher. Over 8 eV ε₁ often grazes zero, so the plasmon can be many eV wide, and another zero could have counted. Its energy hasn't been tested against measurement."], "caution": "The crystal's structure or ground state is in some doubt; see the notes after the results.", "values": {"unscreened_plasma_energy_of_free_electrons_eV": 3.04, "least_unscreened_plasma_energy_over_polarisations_eV": 2.07, "polarisation_of_plasmon_and_onset": "across c", "lowest_plasmon_eV": 9.38, "interband_onset_eV": null, "reflectance_percent": {"450 nm": 47, "550 nm": 65, "633 nm": 67, "650 nm": 66}, "permittivity_at_633_nm": {"ε1": -8.8, "ε2": 8.8}, "interband_ε2": {"0.5 eV": 77, "0.75 eV": 44, "1 eV": 28, "1.25 eV": 19, "1.5 eV": 14, "2 eV": 8.1, "3 eV": 3.6, "5 eV": 3.4}, "plasmonic_quality_−ε1/ε2_at_633_nm": 1.0, "colour_CIELAB": {"L*": 84, "a*": -4, "b*": 15, "C*": 16}, "sunlight_absorbed_by_an_opaque_piece_percent": 36, "daylight_through_a_10_nm_film_percent": 51, "width_of_hyperbolic_range_eV": 0.0, "absorption_of_a_small_sphere_in_water_um2_per_um3": {"400 to 700 nm": 49, "700 to 1350 nm": 6.9}, "mean_interband_ε2_from_800_to_2500_nm": 32}, "structure": {"cell": {"a": 3.915, "c": 14.361}, "sites": [["Sr", "2g", 0, 0, 0.3709], ["Sr", "2h", 0.5, 0.5, 0.1301], ["Zn", "1a", 0, 0, 0], ["Ga", "1d", 0.5, 0.5, 0.5]], "relaxed_in": "r²SCAN+rVV10", "starting_structure": "a calculated one from the Alexandria database"}, "ground_state": {"method": "r²SCAN+rVV10", "program": "dft", "energy_above_hull_meV_per_atom": 18, "magnetic_order": "ferromagnetic"}, "notes_on_the_results": {"notes": ["The free electrons' plasma energy is 3.04 eV (3.4 across c and 2.1 along c). The plasmon is given for light polarised across c, where the crystal conducts best. With the transitions between bands, the lowest plasmon lies at 9.38 eV, where that polarisation's ε₁ rises through zero and ε₂, with the free electrons' part, is 0.45.", "Up to 8 eV, the mean ε₂ of the transitions between bands has a local peak of 4.3 at 3.4 eV. For light polarised across c, the ε₂ of the transitions between bands is already over 1 at 0.3 eV, the lowest energy that is looked at, so no onset is given. A clear window, in which it stays under 1 just above the plasmon, is looked for only where the plasmon lies under 5 eV.", "At 633 nm, depending on the polarisation, it reflects 67% across c and 65% along c, a contrast of 2 points.", "Between 0.5 and 5 eV, a small sphere of it in water absorbs with its most prominent peak at 2.74 eV, where its cross-section for each volume is 75 μm² per μm³ and ε is −3.3 + 3.5i for the polarisation that absorbs most. By 5 eV that cross-section has risen further, to 97. The sphere's plasmon needs ε₁ near −3.5 and a small ε₂.", "From 4.25 eV to 4.68 eV, ε₁ is negative for one polarisation and positive for another, and that is the widest of several such stretches. But to count as hyperbolic it has to be larger in size than ε₂ in both, and no such range is 0.05 eV wide. Within that stretch it comes nearest at 4.56 eV, where ε is −1.0 + 3.6i across c and 0.10 + 3.5i along c.", "The remaining notes are on the crystal's structure and ground state.", "DFT often gives a metal weak moments that the real one lacks, so this one's may not be real."]}, "run_times": {"this_property": ["r²SCAN+rVV10 single point with independent-particle optics (6 atoms, 392 k-points, 114 bands, k·p interpolation between the k-points, spin-polarised): 2.4 min on 4 vCPUs (AMD EPYC)."]}}